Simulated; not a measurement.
{"formula": "La2Pd3Ga", "space_group": "Fmmm", "property": "orbital make-up of the electronic states", "method": {"name": "r²SCAN, with Löwdin's projections of the states", "program": "our DFT code", "known_error": "In our tests on 61 crystals, our DFT code and VASP agreed within 0.05 eV on a centre and 1 point on a share nine times in ten, but another choice of orbitals often changes a share by 10 to 60% of itself, and typically moves a centre by 0.1 eV, or by 0.3 for an early metal's d and 0.7 for a metal's p."}, "notes": ["Our DFT code projects the states on free atoms' orbitals, made orthogonal by Löwdin's method, and our own script averages over energy, so counts and shares are approximate.", "A shell's centre is the mean energy of the middle 80% of its filled states, over all its element's atoms, and its marks are the means around their 10% and 90% points. Its count includes its share of the bonds, so a formally empty shell has one too.", "Energies are from the Fermi level, and states are counted down to −12 eV, or −17 for La 5d, Ga 4s and Ga 4p. A shell may have gaps between its marks, so its centre is a mean and needn't be a level. Weight in a distant band can pull a mark far out, and the centre too.", "Densities of states are of both spins, and are converged to about 5%, except beside narrow peaks and in dips. Those at the Fermi level are averaged over about 0.1 eV, so beside a steep edge they take in its tail.", "The rest of the states lies in shells that aren't named, such as most elements' outer s, or in no orbital, as between the atoms. Most metals' empty p shells aren't projected on, so their neighbours' counts and shares take in part of that weight.", "The d shell of La is wide enough to take in part of the neighbours' states, so its weight in the filled states and at the Fermi level can be too high.", "The f shell of La is empty in the free atom, so its count is mixed in from other states, and its weight in the filled states and at the Fermi level depends much on the projection."], "values": {"filled_shells": {"La 5d": {"electrons_per_atom": 2.0, "centre_eV": -2.37, "lower_mark_eV": -5.0, "upper_mark_eV": -0.3}, "La 4f": {"electrons_per_atom": 0.2, "centre_eV": -2.05, "lower_mark_eV": -3.9, "upper_mark_eV": -0.2}, "Pd 4d": {"electrons_per_atom": 9.3, "centre_eV": -3.08, "lower_mark_eV": -4.1, "upper_mark_eV": -1.9}, "Ga 4s": {"electrons_per_atom": 1.2, "centre_eV": -6.56, "lower_mark_eV": -7.4, "upper_mark_eV": -1.8}, "Ga 4p": {"electrons_per_atom": 2.0, "centre_eV": -2.4, "lower_mark_eV": -4.2, "upper_mark_eV": -0.2}}, "states_at_the_fermi_level_per_eV_per_atom": 0.62, "mean_states_per_eV_per_atom_in_ranges_from_the_fermi_level": {"−1.5 to 0 eV": 0.48, "−0.3 to 0 eV": 0.64, "0 to 0.3 eV": 0.62, "0 to 1.5 eV": 0.79}, "shares_at_the_fermi_level_percent": {"La 5d": 42, "Ga 4p": 21, "Pd 4d": 16, "La 4f": 5, "Ga 4s": 1, "the rest": 15}, "states_at_the_fermi_level_per_eV_per_atom_of_its_element": {"La 5d": 0.78, "La 4f": 0.09, "Pd 4d": 0.2, "Ga 4s": 0.044, "Ga 4p": 0.77}}, "structure": {"cell": {"a": 7.775, "b": 9.143, "c": 15.324}, "sites": [["La", "8f", 0.25, 0.25, 0.25], ["La", "8g", 0.2477, 0, 0], ["Pd", "8i", 0, 0, 0.1689], ["Pd", "16m", 0, 0.2351, 0.4123], ["Ga", "8i", 0, 0, 0.3312]], "relaxed_in": "r²SCAN", "starting_structure": "a calculated one from the Alexandria database"}, "ground_state": {"method": "r²SCAN", "program": "our DFT code", "energy_above_hull_meV_per_atom": 49, "magnetic_order": "none"}, "notes_on_the_results": {"notes": ["Within 1.5 eV of the Fermi level the density of states, per eV and atom and averaged over about 0.1 eV, is highest (1.01) at +1.45 eV. Within 1.5 eV of the Fermi level it is lowest (0.32) at −1.25 eV."]}, "run_times": {"this_property": ["Our DFT code, r²SCAN single point with density of states (12 atoms, 7×7×7 k-mesh, 12×12×12 k-mesh for the density of states): 2.0 min on 16 vCPUs (Intel Xeon)."]}}